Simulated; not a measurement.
{"formula": "K4Ac3CdO8", "space_group": "C2/m", "property": "band gap", "method": {"name": "HSE06, without phonons or spin–orbit coupling", "program": "dft", "known_error": "We have no test on such magnets, and in our tests on 44 magnetic insulators of 3d metals HSE06 missed the measured gap by 0.7 eV on average."}, "notes": ["Whether the gap is direct is left open, since the calculated cell is nearly 4 copies of a smaller one, whose bands it folds together.", "HSE06 with spin–orbit coupling isn't set up here for magnets.", "Spin–orbit coupling, which is left out, may change this gap.", "The remaining notes are on the crystal's structure and ground state.", "r²SCAN can give a metal moments that are too large, or that the real one lacks, and can choose the wrong order."], "caution": "The crystal's structure or ground state is in some doubt; see the notes after the results.", "structure": {"cell": {"a": 13.183, "b": 7.382, "c": 7.543, "beta": 123.58}, "sites": [["K", "2a", 0, 0, 0], ["K", "2b", 0, 0.5, 0], ["K", "4e", 0.25, 0.25, 0], ["Cd", "2c", 0, 0, 0.5], ["Ac", "2d", 0, 0.5, 0.5], ["Ac", "4f", 0.25, 0.25, 0.5], ["O", "4i", 0.257, 0, 0.7233], ["O", "4i", 0.2711, 0, 0.2992], ["O", "8j", 0.0173, 0.2337, 0.3084]], "relaxed_in": "r²SCAN", "starting_structure": "a calculated one from the Alexandria database"}, "values": {"band_gap_eV": 0.11, "gap_type": null, "least_direct_gap_eV": null, "band_gap_with_spin_orbit_eV": null, "sizes_of_the_largest_moments_within_atomic_spheres_μB": {"O": 0.25}}, "ground_state": {"method": "r²SCAN", "program": "dft", "energy_above_hull_meV_per_atom": 81, "band_gap_eV": 0.0, "band_gap_with_spin_orbit_eV": 0.0, "magnetic_order": "ferromagnetic", "kind_of_order_is_decided_in_this_method": false}, "notes_on_the_results": {"notes": ["The remaining notes are on the crystal's structure and ground state.", "The magnetic order is undecided, since the lowest states are too close to rank with confidence.", "The ground state's Fermi level lies about 0.2 eV below a gap of about 2.7 eV, with 1 hole between them for every 16 atoms. The crystal's carriers and moments are those of holes in its anions' p bands. A functional without exact exchange spreads such holes too far, and so can a hybrid on the same symmetric structure. A real crystal would probably trap them, on single anions or in bonds between two, and not be a magnetic metal."]}, "run_times": {"this_property": ["HSE06 single point with band energies, 2 runs (16 atoms, 3×3×3 k-mesh, spin-polarised): 89 s (bands at 5 k-points) and 1.7 min (bands at 10 k-points) on 32 vCPUs (Intel Xeon)."]}}